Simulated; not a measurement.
{"formula": "Ca(OH)2", "space_group": "C2/c", "property": "Seebeck coefficient against doping and temperature", "of": {"carriers": "electrons"}, "method": {"name": "Boltzmann equation at a constant relaxation time, on r²SCAN's bands with spin–orbit coupling", "program": "The DFT code and BoltzTraP2 26.3.1", "known_error": "In our only tests with gaps over 1 eV in r²SCAN, on three oxides and TiCoSb, whose gaps reach 2.2 eV, it fell short of all 14 measured coefficients, typically by a third."}, "notes": ["BoltzTraP2 interpolated the bands from 157 k-points that symmetry leaves distinct, and misses further points near the edges by about 1 meV.", "Each mass is that of one parabolic band with as many electrons and the same conductivity or Seebeck coefficient.", "The values without an axis are for grains of all orientations side by side. In so low a symmetry the axes are the conductivity's principal ones, which are found anew at each doping and temperature.", "While one sign of carrier conducts, the coefficient depends on how the relaxation time changes with energy, and not on its length. The second set of values has scattering in proportion to the density of states, which in doped crystals missed measurements by more, nearly always falling short, and sometimes had the wrong sign.", "The highest power factor is sought among the dopings of 10¹⁷ to 10²¹ per cm³ that give the coefficient the carriers' own sign, and leave the Fermi level within 0.5 eV of the gap.", "Doping only moves the Fermi level in the static crystal's bands, which is crude at 10²¹ per cm³. Phonon drag and polarons are left out, and whether the crystal can be so doped or so heated isn't calculated.", "The remaining notes are on the crystal's structure and ground state.", "The gap in r²SCAN is typically 20 to 30% too narrow, by our tests."], "caution": "Some of these results are doubtful; see the notes after them.", "values": {"net_doping_per_cm3": [1e+18, 1e+19, 1e+20, 1e+21], "seebeck_coefficient_microvolt_per_K": {"300 K": [-402, -212, -68, null], "600 K": [-493, -297, -124, null], "900 K": [-546, -349, -166, null]}, "seebeck_coefficient_with_scattering_by_density_of_states_microvolt_per_K": {"300 K": [-353, -168, -43, null], "600 K": [-443, -249, -86, null], "900 K": [-495, -299, -121, null]}, "seebeck_coefficient_by_axis_microvolt_per_K": {"best conducting": {"300 K": [-402, -212, -68, null], "600 K": [-493, -297, -124, null], "900 K": [-547, -350, -166, null]}, "second": {"300 K": [-402, -212, -68, null], "600 K": [-493, -297, -124, null], "900 K": [-546, -350, -166, null]}, "third": {"300 K": [-402, -212, -68, null], "600 K": [-492, -297, -123, null], "900 K": [-546, -349, -165, null]}}, "conductivity_over_relaxation_time_1e18_per_ohm_m_s": {"300 K": [0.056, 0.56, 5.3, null], "600 K": [0.054, 0.54, 5.2, null], "900 K": [0.053, 0.52, 5.1, null]}, "conductivity_over_relaxation_time_by_axis_1e18_per_ohm_m_s": {"best conducting": {"300 K": [0.06, 0.59, 5.7, null], "600 K": [0.058, 0.58, 5.6, null], "900 K": [0.056, 0.56, 5.4, null]}, "second": {"300 K": [0.055, 0.55, 5.2, null], "600 K": [0.053, 0.53, 5.1, null], "900 K": [0.052, 0.52, 5.0, null]}, "third": {"300 K": [0.054, 0.53, 5.1, null], "600 K": [0.052, 0.52, 5.0, null], "900 K": [0.05, 0.5, 4.8, null]}}, "fermi_level_above_the_conduction_band_bottom_eV": {"300 K": [-0.06, 0.01, 0.15, null], "600 K": [-0.17, -0.04, 0.14, null], "900 K": [-0.3, -0.12, 0.11, null]}, "conductivity_mass_in_electron_masses": {"300 K": [0.5, 0.5, 0.53, null], "600 K": [0.52, 0.52, 0.54, null], "900 K": [0.54, 0.54, 0.55, null]}, "seebeck_mass_in_electron_masses": {"300 K": [0.49, 0.49, 0.5, null], "600 K": [0.5, 0.5, 0.5, null], "900 K": [0.5, 0.5, 0.51, null]}, "highest_power_factor_over_relaxation_time_1e10_W_per_m_K2_s": {"300 K": 2.9, "600 K": 8.0, "900 K": 14}, "doping_at_that_power_factor_per_cm3": {"300 K": 3e+19, "600 K": 8e+19, "900 K": 2e+20}, "seebeck_coefficient_at_that_power_factor_microvolt_per_K": {"300 K": -129, "600 K": -136, "900 K": -137}, "gap_of_these_bands_eV": 5.14}, "structure": {"cell": {"a": 9.551, "b": 7.06, "c": 6.177, "beta": 111.8}, "sites": [["Ca", "8f", 0.183, 0.1305, 0.2169], ["O", "8f", 0.0994, 0.171, 0.527], ["O", "8f", 0.1576, 0.4097, 0.9974], ["H", "8f", 0.0418, 0.2512, 0.5905], ["H", "8f", 0.0824, 0.4954, 0.4253]], "relaxed_in": "r²SCAN", "starting_structure": "a calculated one from the Open Quantum Materials Database"}, "ground_state": {"method": "r²SCAN", "program": "dft", "energy_above_hull_meV_per_atom": 20, "magnetic_order": "none"}, "notes_on_the_results": {"notes": ["The bands have a gap of 5.14 eV, against a gap of 5.14 eV without spin–orbit coupling.", "Within 0.3 eV of their bottom, the conduction bands have minima at Γ (one valley).", "A null Seebeck coefficient at one doping is where the Fermi level would lie over 0.5 eV beyond the gap, which wasn't calculated.", "The remaining notes are on the crystal's structure and ground state.", "The crystal lies 20 meV per atom above another structure of this formula, a measured one (COD 1001769) in space group P-3m1."]}, "run_times": {"this_property": ["r²SCAN+SOC single point with band energies, 3 runs (20 atoms, 48 k-points): from 20 s (bands at 40 k-points) to 42 s (bands at 59 k-points) on 16 vCPUs (Intel Xeon), summing to 91 s.", "BoltzTraP2, band interpolation and Boltzmann transport (20 atoms, 13 bands, 157 irreducible k-points): 7 s on 4 vCPUs (Intel Xeon).", "BoltzTraP2, band interpolation and search for valleys (20 atoms, 13 bands, 157 irreducible k-points): 2 s on 4 vCPUs (Intel Xeon).", "Together these used 25 vCPU-minutes."]}}